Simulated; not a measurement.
{"formula": "Ba3Zn2In2Ge4", "space_group": "P-3m1", "property": "band gap", "method": {"name": "HSE06, without phonons or spin–orbit coupling, but for the values that name the coupling", "program": "dft", "known_error": "In our tests HSE06 closed several narrow gaps, of up to 0.3 eV, and an optical one of 0.75 eV. A zero can also be false where the real crystal has a lower symmetry."}, "notes": ["The change that spin–orbit coupling makes to the gap is from HSE06 made self-consistent with it."], "values": {"band_gap_eV": 0.0, "band_gap_with_spin_orbit_eV": 0.0}, "structure": {"cell": {"a": 4.495, "c": 17.621}, "sites": [["Ba", "1a", 0, 0, 0], ["Ba", "2c", 0, 0, 0.2736], ["Zn", "2d", "1/3", "2/3", 0.1378], ["In", "2d", "1/3", "2/3", 0.5597], ["Ge", "2d", "1/3", "2/3", 0.3938], ["Ge", "2d", "1/3", "2/3", 0.8634]], "relaxed_in": "r²SCAN", "starting_structure": "a calculated one from the Alexandria database"}, "ground_state": {"method": "r²SCAN", "program": "dft", "energy_above_hull_meV_per_atom": 32, "band_gap_eV": 0.0, "magnetic_order": "none"}, "notes_on_the_results": {"notes": ["The valence and conduction bands overlap, by at least 0.19 eV.", "With the coupling, the valence and conduction bands overlap, by at least 0.12 eV."]}, "run_times": {"this_property": ["HSE06 single point with band energies (11 atoms, 72 k-points, bands at 4 k-points): 46 s on 16 vCPUs (AMD EPYC).", "r²SCAN+SOC single point with band energies (11 atoms, 144 k-points, with a search for the band edges over many further k-points): 28 s on 16 vCPUs (AMD EPYC).", "HSE06+SOC single point (11 atoms, 72 k-points): 3.7 min on 16 vCPUs (AMD EPYC).", "Together these used 78 vCPU-minutes."]}}